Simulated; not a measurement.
{"formula": "Au2SbAs", "space_group": "R-3m", "property": "optical response and colour of a metal", "method": {"name": "r²SCAN", "program": "dft", "known_error": "In our tests on 21 metals, its reflectance near 633 nm missed the measured one by 4 percentage points in the median, but by 19 to 28 in copper, TiN and AuAl₂, and in an earlier test by 38 in VN."}, "notes": ["The spectrum is that of independent particles, without local fields or spin–orbit coupling. The free electrons' damping isn't calculated, but taken as 0.1 eV. The transitions between bands are smeared by 0.1 eV, and their lifetimes, which would smooth peaks and dips, are left out.", "A reflectance is a flat surface's at normal incidence, and the colour is that of its mirror reflection in daylight. They and ε are means over polarisations. The film is free-standing and has that mean ε, and the sunlight is AM1.5G. The sphere is far smaller than the wavelength, and a value for a range is a mean over photon energy. The dip is the lowest clear local minimum from 390 to 750 nm, and its place is only rough.", "r²SCAN puts the filled d bands of Au too high, so any transitions from them begin too low, in a true metal by some tenths of an eV.", "The lowest plasmon is taken as the first energy at which ε₁ rises through zero with an ε₂ under 2, or under 5 if that zero is sharp. The strongest peak of energy loss can lie far higher. Over 8 eV ε₁ often grazes zero, so the plasmon can be many eV wide, and another zero could have counted. Its energy hasn't been tested against measurement."], "values": {"unscreened_plasma_energy_of_free_electrons_eV": 8.15, "least_unscreened_plasma_energy_over_polarisations_eV": 7.57, "polarisation_of_plasmon_and_onset": "across c", "lowest_plasmon_eV": 9.82, "interband_onset_eV": null, "reflectance_percent": {"450 nm": 75, "550 nm": 75, "633 nm": 81, "650 nm": 81}, "permittivity_at_633_nm": {"ε1": -24, "ε2": 17}, "dip_in_reflectance": {"wavelength_nm": 490, "reflectance_percent": 72}, "interband_ε2": {"0.5 eV": 180, "0.75 eV": 100, "1 eV": 44, "1.25 eV": 25, "1.5 eV": 22, "2 eV": 16, "3 eV": 9.8, "5 eV": 4.1}, "plasmonic_quality_−ε1/ε2_at_633_nm": 1.4, "colour_CIELAB": {"L*": 90, "a*": 4, "b*": 1, "C*": 4}, "sunlight_absorbed_by_an_opaque_piece_percent": 17, "daylight_through_a_10_nm_film_percent": 19, "width_of_hyperbolic_range_eV": 0.0, "absorption_of_a_small_sphere_in_water_um2_per_um3": {"400 to 700 nm": 9.2, "700 to 1350 nm": 1.5}, "mean_interband_ε2_from_800_to_2500_nm": 68}, "structure": {"cell": {"a": 3.946, "c": 18.901}, "sites": [["Au", "6c", 0, 0, 0.2434], ["Sb", "3a", 0, 0, 0], ["As", "3b", 0, 0, 0.5]], "relaxed_in": "r²SCAN", "starting_structure": "a calculated one from the Alexandria database"}, "ground_state": {"method": "r²SCAN", "program": "dft", "energy_above_hull_meV_per_atom": 113, "magnetic_order": "none"}, "notes_on_the_results": {"notes": ["The free electrons' plasma energy is 8.15 eV (8.4 across c and 7.6 along c). The plasmon is given for light polarised across c, where the crystal conducts best. That polarisation's ε₁ first rises through zero at 8.20 eV, but with an ε₂ of 2.1 that is too damped to count as a plasmon. With such a loss a zero counts only if its width is under a fifth of its energy, and this one's width is 4.38 eV. The lowest zero that is sharp, or has little loss, is the plasmon at 9.82 eV.", "For light polarised across c, the ε₂ of the transitions between bands is already over 1 at 0.3 eV, the lowest energy that is looked at, so no onset is given. A clear window, in which it stays under 1 just above the plasmon, is looked for only where the plasmon lies under 5 eV.", "The absorption of a small sphere of it in water has no strong, clear peak between 0.5 and 5 eV, but rises to 130 μm² per μm³ by 5 eV. The sphere's plasmon needs ε₁ near −3.5 and a small ε₂.", "From 7.68 eV to 7.90 eV, ε₁ is negative for one polarisation and positive for another. But to count as hyperbolic it has to be larger in size than ε₂ in both, and no such range is 0.05 eV wide. Within that stretch it comes nearest at 7.80 eV, where ε is −0.10 + 1.8i across c and 0.06 + 2.4i along c.", "The remaining notes are on the crystal's structure and ground state.", "The crystal's relaxation began in space group C2/m with 4 atoms in the primitive cell, and ended within 0.03 Å of the higher symmetry of space group R-3m."]}, "run_times": {"this_property": ["r²SCAN single point with independent-particle optics (4 atoms, 726 k-points, 61 bands, k·p interpolation between the k-points): 95 s on 4 vCPUs (AMD EPYC)."]}}